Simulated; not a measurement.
{"formula": "ZnInF4", "space_group": "P1", "property": "infrared spectrum", "method": {"name": "r²SCAN, from the harmonic vibrations at Γ and the Born charges", "program": "dft", "known_error": "In our tests of r²SCAN on 200 measured infrared and Raman lines of 41 crystals, half of the frequencies were within 1.6% and nine in ten within 7%, soft ones worst, but no intensity was compared with a measurement."}, "notes": ["By symmetry, the optical modes are 33A, seen in both Raman and infrared spectra.", "Only a few kinds of bond are examined in naming a mode's motion, so it may also stretch others.", "The lines are at their harmonic, transverse frequencies. Stability away from Γ wasn't calculated. Intensities are areas, averaged over directions and for a mole of the formula as it's written. A relative one has the largest as 100. Only the main shares of the kinetic energy are given.", "The remaining notes are on the crystal's structure and ground state.", "The gap of a halide in r²SCAN is typically 25 to 35% too narrow, by our tests."], "caution": "Some of these results are doubtful; see the notes after them.", "structure": {"cell": {"a": 4.912, "b": 4.984, "c": 6.751, "alpha": 110.52, "beta": 101.36, "gamma": 95.63}, "sites": [["Zn", "1a", 0, 0, 0], ["Zn", "1a", 0.4452, 0.4657, 0.9308], ["In", "1a", 0.2564, 0.7707, 0.4523], ["In", "1a", 0.7116, 0.1981, 0.5235], ["F", "1a", 0.087, 0.0814, 0.7273], ["F", "1a", 0.2542, 0.3908, 0.1688], ["F", "1a", 0.3207, 0.4876, 0.6249], ["F", "1a", 0.3525, 0.8372, 0.0688], ["F", "1a", 0.6556, 0.1571, 0.9277], ["F", "1a", 0.8235, 0.5838, 0.8335], ["F", "1a", 0.8379, 0.5246, 0.4128], ["F", "1a", 0.9407, 0.9585, 0.2827]], "relaxed_in": "r²SCAN", "starting_structure": "a calculated one from the Alexandria database"}, "values": {"infrared_active_lines": 33, "strongest_line_cm-1": 418, "its_intensity_km_per_mol": 166, "total_intensity_km_per_mol": 1746, "highest_polar_longitudinal_frequency_cm-1": 542, "lines": [{"frequency_cm-1": 62, "symmetry": "A", "relative_intensity": 13, "raman_active": true, "kinetic_energy": "Zn 42%, In 30%, F 28%"}, {"frequency_cm-1": 78, "symmetry": "A", "relative_intensity": 6, "raman_active": true, "kinetic_energy": "In 52%, Zn 31%, F 17%"}, {"frequency_cm-1": 86, "symmetry": "A", "relative_intensity": 27, "raman_active": true, "kinetic_energy": "In 53%, F 39%"}, {"frequency_cm-1": 107, "symmetry": "A", "relative_intensity": 82, "raman_active": true, "kinetic_energy": "F 52%, In 33%, Zn 15%"}, {"frequency_cm-1": 120, "symmetry": "A", "relative_intensity": 13, "raman_active": true, "kinetic_energy": "F 53%, Zn 36%"}, {"frequency_cm-1": 130, "symmetry": "A", "relative_intensity": 29, "raman_active": true, "kinetic_energy": "F 62%, Zn 22%, In 17%"}, {"frequency_cm-1": 136, "symmetry": "A", "relative_intensity": 84, "raman_active": true, "kinetic_energy": "F 63%, Zn 27%"}, {"frequency_cm-1": 138, "symmetry": "A", "relative_intensity": 33, "raman_active": true, "kinetic_energy": "F 78%, Zn 16%"}, {"frequency_cm-1": 157, "symmetry": "A", "relative_intensity": 4, "raman_active": true, "kinetic_energy": "In 54%, F 23%, Zn 23%"}, {"frequency_cm-1": 159, "symmetry": "A", "relative_intensity": 13, "raman_active": true, "kinetic_energy": "F 72%"}, {"frequency_cm-1": 171, "symmetry": "A", "relative_intensity": 6, "raman_active": true, "kinetic_energy": "F 58%, Zn 31%"}, {"frequency_cm-1": 185, "symmetry": "A", "relative_intensity": 17, "raman_active": true, "kinetic_energy": "F 53%, In 38%"}, {"frequency_cm-1": 199, "symmetry": "A", "relative_intensity": 78, "raman_active": true, "kinetic_energy": "F 50%, Zn 38%"}, {"frequency_cm-1": 203, "symmetry": "A", "relative_intensity": 0, "raman_active": true, "kinetic_energy": "F 74%, In 19%"}, {"frequency_cm-1": 215, "symmetry": "A", "relative_intensity": 2, "raman_active": true, "kinetic_energy": "F 54%, Zn 29%, In 17%"}, {"frequency_cm-1": 219, "symmetry": "A", "relative_intensity": 19, "raman_active": true, "kinetic_energy": "F 81%, Zn 15%"}, {"frequency_cm-1": 229, "symmetry": "A", "relative_intensity": 10, "raman_active": true, "kinetic_energy": "F 56%, In 31%"}, {"frequency_cm-1": 232, "symmetry": "A", "relative_intensity": 51, "raman_active": true, "kinetic_energy": "F 83%"}, {"frequency_cm-1": 243, "symmetry": "A", "relative_intensity": 11, "raman_active": true, "kinetic_energy": "F 52%, Zn 34%"}, {"frequency_cm-1": 258, "symmetry": "A", "relative_intensity": 25, "raman_active": true, "kinetic_energy": "F 90%"}, {"frequency_cm-1": 268, "symmetry": "A", "relative_intensity": 26, "raman_active": true, "kinetic_energy": "F 85%"}, {"frequency_cm-1": 283, "symmetry": "A", "relative_intensity": 26, "raman_active": true, "kinetic_energy": "F 88%"}, {"frequency_cm-1": 293, "symmetry": "A", "relative_intensity": 35, "raman_active": true, "kinetic_energy": "F 72%, Zn 21%", "motion": "stretches Zn–F"}, {"frequency_cm-1": 307, "symmetry": "A", "relative_intensity": 77, "raman_active": true, "kinetic_energy": "F 85%"}, {"frequency_cm-1": 325, "symmetry": "A", "relative_intensity": 15, "raman_active": true, "kinetic_energy": "F 97%", "motion": "stretches Zn–F"}, {"frequency_cm-1": 331, "symmetry": "A", "relative_intensity": 17, "raman_active": true, "kinetic_energy": "F 93%"}, {"frequency_cm-1": 354, "symmetry": "A", "relative_intensity": 16, "raman_active": true, "kinetic_energy": "F 97%", "motion": "stretches Zn–F"}, {"frequency_cm-1": 385, "symmetry": "A", "relative_intensity": 42, "raman_active": true, "kinetic_energy": "F 95%", "motion": "stretches Zn–F"}, {"frequency_cm-1": 405, "symmetry": "A", "relative_intensity": 17, "raman_active": true, "kinetic_energy": "F 93%"}, {"frequency_cm-1": 418, "symmetry": "A", "relative_intensity": 100, "raman_active": true, "kinetic_energy": "F 92%", "motion": "stretches Zn–F"}, {"frequency_cm-1": 437, "symmetry": "A", "relative_intensity": 94, "raman_active": true, "kinetic_energy": "F 95%", "motion": "stretches Zn–F"}, {"frequency_cm-1": 493, "symmetry": "A", "relative_intensity": 57, "raman_active": true, "kinetic_energy": "F 83%, Zn 17%", "motion": "stretches Zn–F"}, {"frequency_cm-1": 501, "symmetry": "A", "relative_intensity": 6, "raman_active": true, "kinetic_energy": "F 99%", "motion": "stretches Zn–F"}]}, "ground_state": {"method": "r²SCAN", "program": "dft", "energy_above_hull_meV_per_atom": 54, "magnetic_order": "none"}, "notes_on_the_results": {"notes": ["The second strongest line, at 437 cm⁻¹, is 94% as strong as the strongest, so a small error could make them change places.", "The Born charges, as means over directions and each element's atoms, are 2.39 for Zn, 2.92 for In and −1.33 for F. A line's dipole needn't follow from the mean Born charges, since their principal values run from −2.34 to −0.72 for F."]}, "run_times": {"this_property": ["r²SCAN DFPT Γ-point phonons, permittivity and Born charges with their ground state (12 atoms, 72 k-points, further k-points of its own for the field's response): 78 s on 16 vCPUs (Intel Xeon)."]}}